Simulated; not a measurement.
{"series": "added HX (8.2 per nm², or 2 for each (1×1) cell of the unreconstructed face), on bare InP(110)", "what_changes": "the halogen X", "about": "These values are gathered from the members' own records, and the series may have further members that aren't given here. A pair of members is compared in the methods that have both. The methods disagree on it if two put it in opposite orders, each by more than any stated margin, and it's otherwise too close to tell if one is within that margin. Signs are counted likewise. A percentage is null where the mean size is within the margin. Agreement between methods doesn't show that they're right.", "quantities": [{"quantity": "the mean energy of HX(g) → HX(surface, split or whole), in eV", "methods_and_checks": ["r²SCAN+rVV10, on the lowest structures that a search on learned potentials and DFT's relaxations found. A mean or a change counts from the starting surface. RPBE, rev-vdW-DF2 and HSE06 are single points on the r²SCAN+rVV10 structures and lattice, and of those only rev-vdW-DF2 has dispersion. The cell keeps the untreated lattice, so a modified layer can be strained. Energies have no zero-point, thermal or spin–orbit terms, and none is a barrier. Against measurements, r²SCAN+rVV10 overbound atoms on metals by a mean 12% of their bonds (28% for halogens), where RPBE erred by 5%, and its shifts of levels were off by 38%. Both missed our marks. No binding energy was checked on a semiconductor."], "members": [{"member": "F", "note": "Back bonds broken in the cell: 12. Added atoms that lie beneath a neighbour: 10. Atoms other than H, N, O, S and halogens that lie over 1.2 Å from the starting places that they best match: 1 In (up to 1.7 Å) and 6 P (up to 3.1 Å; 5 lifted by over 1.5 Å, and at most 2.2). Still whole: 0 of the 12 HF. New bonds among the surface's own atoms: 1 In–P.", "r²SCAN+rVV10": -1.03, "RPBE": -0.57, "rev-vdW-DF2": -0.84, "HSE06": -0.7}, {"member": "Cl", "note": "Back bonds broken in the cell: 11. Added atoms that lie beneath a neighbour: 4. Atoms other than H, N, O, S and halogens that lie over 1.2 Å from the starting places that they best match: 3 In (up to 4.8 Å; 3 lifted by over 1.5 Å, and at most 4.0) and 3 P (up to 6.9 Å; 3 lifted by over 1.5 Å, and at most 3.8). Still whole: 0 of the 12 HCl. New bonds among the surface's own atoms: 4 In–P.", "r²SCAN+rVV10": -1.2, "RPBE": -0.73, "rev-vdW-DF2": -1.06, "HSE06": -0.96}, {"member": "Br", "note": "Back bonds broken in the cell: 11. Added atoms that lie beneath a neighbour: 3. Atoms other than H, N, O, S and halogens that lie over 1.2 Å from the starting places that they best match: 3 In (up to 4.9 Å; 3 lifted by over 1.5 Å, and at most 4.4) and 3 P (up to 6.8 Å; 3 lifted by over 1.5 Å, and at most 3.8). Still whole: 0 of the 12 HBr. New bonds among the surface's own atoms: 4 In–P.", "r²SCAN+rVV10": -1.39, "RPBE": -0.85, "rev-vdW-DF2": -1.23, "HSE06": -1.12}], "agreement": {"margin": 0.03, "all methods": {"on_each_member's_sign": {"agree": 3, "disagree": 0}, "on_each_pair's_order": {"agree": 3, "disagree": 0}}, "RPBE against r²SCAN+rVV10": {"on_each_member's_sign": {"agree": 3, "disagree": 0}, "on_each_pair's_order": {"agree": 3, "disagree": 0}, "mean_difference": 0.49, "mean_absolute_difference_as_percent_of_the_mean_size": 40.6, "mean_absolute_difference_in_changes_between_members_as_percent_of_their_mean_size": 22.2}, "rev-vdW-DF2 against r²SCAN+rVV10": {"on_each_member's_sign": {"agree": 3, "disagree": 0}, "on_each_pair's_order": {"agree": 3, "disagree": 0}, "mean_difference": 0.163, "mean_absolute_difference_as_percent_of_the_mean_size": 13.5, "mean_absolute_difference_in_changes_between_members_as_percent_of_their_mean_size": 13.9}, "HSE06 against r²SCAN+rVV10": {"on_each_member's_sign": {"agree": 3, "disagree": 0}, "on_each_pair's_order": {"agree": 3, "disagree": 0}, "mean_difference": 0.28, "mean_absolute_difference_as_percent_of_the_mean_size": 23.2, "mean_absolute_difference_in_changes_between_members_as_percent_of_their_mean_size": 25.0}}}, {"quantity": "the rise of the vacuum level over the slab's inside, in eV", "methods_and_checks": ["r²SCAN+rVV10, on the lowest structures that a search on learned potentials and DFT's relaxations found. A mean or a change counts from the starting surface. RPBE, rev-vdW-DF2 and HSE06 are single points on the r²SCAN+rVV10 structures and lattice, and of those only rev-vdW-DF2 has dispersion. The cell keeps the untreated lattice, so a modified layer can be strained. Energies have no zero-point, thermal or spin–orbit terms, and none is a barrier. Against measurements, r²SCAN+rVV10 overbound atoms on metals by a mean 12% of their bonds (28% for halogens), where RPBE erred by 5%, and its shifts of levels were off by 38%. Both missed our marks. No binding energy was checked on a semiconductor. A rebuilt layer's shift of levels depends on the structure that its search ended in, which all the methods share. In 76 such layers a second search moved it by a mean 22% (0.24 eV) in r²SCAN+rVV10, and by up to 2 eV, with a change of sign. It moved 78 plain overlayers' shifts by a mean 4%, and seven of those by 0.05 to 0.5 eV."], "members": [{"member": "F", "r²SCAN+rVV10": 0.28, "RPBE": 0.33, "rev-vdW-DF2": 0.26, "HSE06": 0.35}, {"member": "Cl", "r²SCAN+rVV10": 0.16, "RPBE": 0.23, "rev-vdW-DF2": 0.22, "HSE06": 0.23}, {"member": "Br", "r²SCAN+rVV10": 0.28, "RPBE": 0.33, "rev-vdW-DF2": 0.32, "HSE06": 0.35}], "agreement": {"margin": 0.03, "all methods": {"on_each_member's_sign": {"agree": 3, "disagree": 0}, "on_each_pair's_order": {"agree": 2, "disagree": 0, "too_close_to_tell": 1}}, "RPBE against r²SCAN+rVV10": {"on_each_member's_sign": {"agree": 3, "disagree": 0}, "on_each_pair's_order": {"agree": 2, "disagree": 0, "too_close_to_tell": 1}, "mean_difference": 0.0567, "mean_absolute_difference_as_percent_of_the_mean_size": 23.6, "mean_absolute_difference_in_changes_between_members_as_percent_of_their_mean_size": 16.7}, "rev-vdW-DF2 against r²SCAN+rVV10": {"on_each_member's_sign": {"agree": 3, "disagree": 0}, "on_each_pair's_order": {"agree": 2, "disagree": 0, "too_close_to_tell": 1}, "mean_difference": 0.0267, "mean_absolute_difference_as_percent_of_the_mean_size": 16.7, "mean_absolute_difference_in_changes_between_members_as_percent_of_their_mean_size": 66.7}, "HSE06 against r²SCAN+rVV10": {"on_each_member's_sign": {"agree": 3, "disagree": 0}, "on_each_pair's_order": {"agree": 2, "disagree": 0, "too_close_to_tell": 1}, "mean_difference": 0.07, "mean_absolute_difference_as_percent_of_the_mean_size": 29.2, "mean_absolute_difference_in_changes_between_members_as_percent_of_their_mean_size": 0.0}}}, {"quantity": "the energy to take off InX₃(g), in eV", "methods_and_checks": ["r²SCAN+rVV10. Each value is one local removal from the lowest structure that a search found, with ligands from within 5 Å. What stays behind was only relaxed, so a value is an upper bound, and can jump by several eV between members with the atom that was within reach and how well its hole heals. All the methods share those structures, so their agreement doesn't make such a jump a trend in etching. None has been checked against a measurement. RPBE, rev-vdW-DF2 and HSE06 are single points on the r²SCAN+rVV10 structures and lattice, and of those only rev-vdW-DF2 has dispersion. The cell keeps the untreated lattice, so a modified layer can be strained. Energies have no zero-point, thermal or spin–orbit terms, and none is a barrier."], "members": [{"member": "F", "note": "Bonds cut: 2 In–P and 3 In–F. It had 3 of its 3 ligands already.", "r²SCAN+rVV10": 3.99, "RPBE": 2.22, "rev-vdW-DF2": 3.38, "HSE06": 3.03}, {"member": "Cl", "note": "Bonds cut: 2 In–P and 4 In–Cl. It had 3 of its 3 ligands already.", "r²SCAN+rVV10": 2.28, "RPBE": 0.71, "rev-vdW-DF2": 1.94, "HSE06": 1.39}, {"member": "Br", "note": "Bonds cut: 3 In–P and 2 In–Br. It had 1 of its 3 ligands, and took 2 from other atoms.", "r²SCAN+rVV10": 3.08, "RPBE": 1.34, "rev-vdW-DF2": 2.59, "HSE06": 2.28}], "agreement": {"margin": 0.03, "all methods": {"on_each_member's_sign": {"agree": 3, "disagree": 0}, "on_each_pair's_order": {"agree": 3, "disagree": 0}}, "RPBE against r²SCAN+rVV10": {"on_each_member's_sign": {"agree": 3, "disagree": 0}, "on_each_pair's_order": {"agree": 3, "disagree": 0}, "mean_difference": -1.69, "mean_absolute_difference_as_percent_of_the_mean_size": 54.3, "mean_absolute_difference_in_changes_between_members_as_percent_of_their_mean_size": 11.7}, "rev-vdW-DF2 against r²SCAN+rVV10": {"on_each_member's_sign": {"agree": 3, "disagree": 0}, "on_each_pair's_order": {"agree": 3, "disagree": 0}, "mean_difference": -0.48, "mean_absolute_difference_as_percent_of_the_mean_size": 15.4, "mean_absolute_difference_in_changes_between_members_as_percent_of_their_mean_size": 15.8}, "HSE06 against r²SCAN+rVV10": {"on_each_member's_sign": {"agree": 3, "disagree": 0}, "on_each_pair's_order": {"agree": 3, "disagree": 0}, "mean_difference": -0.883, "mean_absolute_difference_as_percent_of_the_mean_size": 28.3, "mean_absolute_difference_in_changes_between_members_as_percent_of_their_mean_size": 9.4}}}, {"quantity": "the energy to take off PX₃(g), in eV", "methods_and_checks": ["r²SCAN+rVV10. Each value is one local removal from the lowest structure that a search found, with ligands from within 5 Å. What stays behind was only relaxed, so a value is an upper bound, and can jump by several eV between members with the atom that was within reach and how well its hole heals. All the methods share those structures, so their agreement doesn't make such a jump a trend in etching. None has been checked against a measurement. RPBE, rev-vdW-DF2 and HSE06 are single points on the r²SCAN+rVV10 structures and lattice, and of those only rev-vdW-DF2 has dispersion. The cell keeps the untreated lattice, so a modified layer can be strained. Energies have no zero-point, thermal or spin–orbit terms, and none is a barrier."], "members": [{"member": "F", "note": "Bonds cut: 1 In–P, 2 P–H and 6 In–F. It had none of its 3 ligands, and took 3 from other atoms.", "r²SCAN+rVV10": 2.75, "RPBE": 1.42, "rev-vdW-DF2": 2.11, "HSE06": 1.87}, {"member": "Cl", "note": "Bonds cut: 3 In–P, 1 P–H and 3 In–Cl. It had none of its 3 ligands, and took 3 from other atoms.", "r²SCAN+rVV10": 4.94, "RPBE": 2.83, "rev-vdW-DF2": 3.77, "HSE06": 4.13}, {"member": "Br", "note": "Bonds cut: 1 In–P, 2 P–H and 3 In–Br. It had none of its 3 ligands, and took 3 from other atoms.", "r²SCAN+rVV10": 5.44, "RPBE": 3.34, "rev-vdW-DF2": 4.58, "HSE06": 4.59}], "agreement": {"margin": 0.03, "all methods": {"on_each_member's_sign": {"agree": 3, "disagree": 0}, "on_each_pair's_order": {"agree": 3, "disagree": 0}}, "RPBE against r²SCAN+rVV10": {"on_each_member's_sign": {"agree": 3, "disagree": 0}, "on_each_pair's_order": {"agree": 3, "disagree": 0}, "mean_difference": -1.85, "mean_absolute_difference_as_percent_of_the_mean_size": 42.2, "mean_absolute_difference_in_changes_between_members_as_percent_of_their_mean_size": 29.0}, "rev-vdW-DF2 against r²SCAN+rVV10": {"on_each_member's_sign": {"agree": 3, "disagree": 0}, "on_each_pair's_order": {"agree": 3, "disagree": 0}, "mean_difference": -0.89, "mean_absolute_difference_as_percent_of_the_mean_size": 20.3, "mean_absolute_difference_in_changes_between_members_as_percent_of_their_mean_size": 19.7}, "HSE06 against r²SCAN+rVV10": {"on_each_member's_sign": {"agree": 3, "disagree": 0}, "on_each_pair's_order": {"agree": 3, "disagree": 0}, "mean_difference": -0.847, "mean_absolute_difference_as_percent_of_the_mean_size": 19.3, "mean_absolute_difference_in_changes_between_members_as_percent_of_their_mean_size": 2.6}}}]}